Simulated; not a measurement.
{"formula": "BaSn2S4", "space_group": "Pnma", "property": "dielectric response", "method": {"name": "r²SCAN perturbation theory for the field, and r²SCAN+rVV10 finite displacements for the vibrations, at 0 K", "program": "dft", "known_error": "In our tests against measurements, in r²SCAN, electronic permittivities of main-group and closed-shell compounds were typically 4% too high (65 crystals)."}, "notes": ["The indices and the reflectance, at normal incidence, hold well below the gap and above the vibrations, and the polarisability is by Clausius and Mossotti's relation. A single permittivity is a mean over directions, and the single index and the reflectance follow from the mean electronic permittivity. The principal indices are listed lowest first, and the birefringence is their spread.", "Tensors have x along a and y in the plane of a and b, and a Born tensor is that of the atom at its site's listed position, with a row for each direction of the field. An element's sites are numbered in the structure's order.", "The listed frequencies are harmonic, at Γ and transverse, with each degenerate set given once, and a negative one is imaginary. Stability away from Γ wasn't calculated.", "The values leave out spin–orbit coupling.", "The remaining notes are on the crystal's structure and ground state.", "The gap in r²SCAN+rVV10 is typically 20 to 30% too narrow, by our tests."], "structure": {"cell": {"a": 14.942, "b": 8.839, "c": 6.649}, "sites": [["Ba", "4c", 0.2287, 0.25, 0.4689], ["Sn", "4a", 0, 0, 0], ["Sn", "4c", 0.419, 0.25, 0.9047], ["S", "4c", 0.0642, 0.25, 0.7548], ["S", "4c", 0.4219, 0.25, 0.2621], ["S", "8d", 0.1563, 0.5375, 0.2546]], "relaxed_in": "r²SCAN+rVV10", "starting_structure": "a calculated one from the Alexandria database"}, "values": {"static_permittivity": null, "electronic_permittivity": 5.53, "ionic_permittivity": null, "refractive_index": 2.35, "principal_refractive_indices": [2.195, 2.395, 2.455], "birefringence": 0.26, "reflectance_below_the_gap": 0.163, "electronic_polarisability_Å3_per_formula_unit": 31.5, "static_permittivity_tensor": null, "electronic_permittivity_tensor": [[4.82, 0, 0], [0, 5.73, 0], [0, 0, 6.03]], "born_charges_e": [{"site": "Ba", "mean": 2.78, "tensor": [[3.57, 0, 0.4], [0, 2.52, 0], [-0.15, 0, 2.26]]}, {"site": "Sn1", "mean": 3.51, "tensor": [[2.37, -0.73, 0.6], [-0.96, 4.5, -0.93], [0.46, -0.07, 3.66]]}, {"site": "Sn2", "mean": 2.96, "tensor": [[1.81, 0, 0.19], [0, 2.53, 0], [-0.22, 0, 4.56]]}, {"site": "S1", "mean": -2.33, "tensor": [[-1.86, 0, 0.14], [0, -2.87, 0], [0.19, 0, -2.27]]}, {"site": "S2", "mean": -2.34, "tensor": [[-1.34, 0, -0.36], [0, -1.93, 0], [-0.32, 0, -3.74]]}, {"site": "S3", "mean": -2.29, "tensor": [[-2.27, 0.33, -0.26], [0.13, -2.37, -0.38], [-0.49, -0.23, -2.23]]}], "infrared_active_frequencies_cm-1": [-47, 37, 39, 43, 44, 54, 64, 64, 71, 76, 79, 80, 99, 99, 100, 103, 115, 129, 129, 135, 141, 160, 166, 176, 179, 184, 198, 200, 331, 333, 338, 338, 339, 348, 355], "permittivity_that_each_adds": null, "other_optical_frequencies_cm-1": [-52, 18, 35, 38, 45, 50, 52, 54, 64, 68, 79, 87, 87, 91, 96, 96, 102, 103, 110, 139, 144, 144, 149, 151, 153, 153, 172, 184, 186, 189, 193, 199, 201, 202, 209, 218, 218, 327, 328, 334, 335, 337, 345, 346, 361, 364], "highest_polar_longitudinal_frequency_cm-1": 376}, "ground_state": {"method": "r²SCAN+rVV10", "program": "dft", "energy_above_hull_meV_per_atom": 102, "magnetic_order": "none"}, "notes_on_the_results": {"notes": ["The static permittivity is too unsure to count as a result. A vibration at Γ is imaginary, at 52i cm⁻¹, so in r²SCAN+rVV10 the crystal would distort, unless zero-point motion or heat holds it. The ions' response holds only at a minimum. Moving the atoms along the vibration at 52i cm⁻¹ would lower the space group to P2_12_12_1. From the electrons and the real vibrations alone, the static permittivity would be 12.2 along a, 35.4 along b and 18.1 along c, with a mean of 21.9. That leaves out a polar vibration that came out imaginary or at zero, so a real crystal's value may be far higher for a field along that vibration's dipole.", "The lowest optical vibration's kinetic energy is 78% S and 21% Sn, and the highest one's 80% S and 20% Sn.", "By site, the lowest vibration's kinetic energy is 41% S1, 23% S3, 18% Sn1 and 14% S2.", "The structure's symmetry forbids piezoelectricity."]}, "run_times": {"this_property": ["r²SCAN+rVV10 finite-difference Γ-point phonons with their ground state (28 atoms, 16 k-points): 4.5 min on 16 vCPUs (Intel Xeon).", "r²SCAN DFPT permittivity and Born charges with their ground state (28 atoms, 16 k-points, further k-points of its own for the field's response): 90 s on 16 vCPUs (Intel Xeon).", "Together these used 96 vCPU-minutes."]}}